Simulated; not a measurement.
{"formula": "AgInW2O8", "space_group": "P2/c", "property": "electronic permittivity and Born charges", "method": {"name": "HSE06 perturbation theory, with the ions held, on the structure from r²SCAN", "program": "dft", "known_error": "In our tests of HSE06 on 19 crystals without moments, the electronic permittivity was typically 2% from the measured one, and at worst 35% too low."}, "notes": ["The indices and the reflectance, at normal incidence, hold well below the gap and above the vibrations, and the polarisability is by Clausius and Mossotti's relation. A single permittivity is a mean over directions, and the single index and the reflectance follow from the mean electronic permittivity. The principal indices are listed lowest first, and the birefringence is their spread.", "Tensors have x along a and y in the plane of a and b, and a Born tensor is that of the atom at its site's listed position, with a row for each direction of the field. An element's sites are numbered in the structure's order.", "The structure's stability wasn't tested in HSE06.", "The values leave out spin–orbit coupling.", "The remaining notes are on the crystal's structure and ground state.", "r²SCAN puts Cu's and Ag's filled d levels too high, so such a compound's gap is typically 0.8 to 1.5 eV too narrow, and can close."], "structure": {"cell": {"a": 10.271, "b": 5.84, "c": 5.039, "beta": 90.84}, "sites": [["Ag", "2e", 0, 0.186, 0.25], ["In", "2f", 0.5, 0.1858, 0.25], ["W", "4g", 0.2597, 0.3223, 0.7549], ["O", "4g", 0.1476, 0.1319, 0.6197], ["O", "4g", 0.1714, 0.4051, 0.0622], ["O", "4g", 0.369, 0.3961, 0.4514], ["O", "4g", 0.3847, 0.1234, 0.8963]], "relaxed_in": "r²SCAN", "starting_structure": "a calculated one from the Materials Project"}, "values": {"electronic_permittivity": 4.48, "refractive_index": 2.12, "principal_refractive_indices": [2.073, 2.097, 2.181], "birefringence": 0.108, "reflectance_below_the_gap": 0.128, "electronic_polarisability_Å3_per_formula_unit": 19.4, "electronic_permittivity_tensor": [[4.46, 0, 0.13], [0, 4.3, 0], [0.13, 0, 4.7]], "born_charges_e": [{"site": "Ag", "mean": 1.49, "tensor": [[1.87, 0, -0.04], [0, 1.3, 0], [-0.05, 0, 1.3]]}, {"site": "In", "mean": 3.95, "tensor": [[4.31, 0, 0.04], [0, 3.79, 0], [0.08, 0, 3.75]]}, {"site": "W", "mean": 6.04, "tensor": [[5.08, -0.4, 0.11], [-0.76, 5.84, 0.06], [0.42, -0.59, 7.2]]}, {"site": "O1", "mean": -1.7, "tensor": [[-1.84, -0.91, -0.59], [-1.1, -1.9, -0.51], [-0.85, -0.42, -1.38]]}, {"site": "O2", "mean": -2.26, "tensor": [[-1.46, -0.19, 0.54], [-0.12, -2.0, -1.13], [0.69, -1.34, -3.33]]}, {"site": "O3", "mean": -2.38, "tensor": [[-2.18, 0.44, 0.81], [0.48, -1.94, 0.44], [0.79, 0.69, -3.02]]}, {"site": "O4", "mean": -2.42, "tensor": [[-2.69, 1.31, -0.87], [1.49, -2.56, 0.61], [-1.07, 0.61, -2.01]]}]}, "ground_state": {"method": "r²SCAN", "program": "dft", "energy_above_hull_meV_per_atom": 0, "magnetic_order": "none"}, "run_times": {"this_property": ["HSE06 single point (24 atoms, 18 k-points): 24 s on 16 vCPUs (AMD EPYC).", "HSE06 DFPT permittivity and Born charges with their ground state (24 atoms, 18 k-points): 10 min on 16 vCPUs (AMD EPYC).", "Together these used 2.8 vCPU-hours."]}}